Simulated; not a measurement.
{"formula": "C9H6IN", "space_group": "P2_1/c", "property": "spin–orbit splittings at the band edges", "method": {"name": "r²SCAN with spin–orbit coupling", "program": "dft", "known_error": "In our tests on 11 semiconductors with no atom heavier than tellurium, r²SCAN's split-off energies were typically 5% under the measured ones (in Carrier and Wei, arXiv:cond-mat/0403409), while its gaps are usually too narrow, and its spin splittings have had only one test against measurement (Sakano et al., arXiv:1205.3005)."}, "notes": ["The bands, and so the gap, were made self-consistent with spin–orbit coupling, with no atom moved.", "The crystal has an inversion, which with time reversal keeps every level twofold, so no band's spins are split.", "The remaining notes are on the crystal's structure and ground state.", "In a crystal of molecules, the gap in r²SCAN+rVV10 was typically 35 to 45% narrower than by G₀W₀ in our tests."], "structure": {"cell": {"a": 14.077, "b": 4.169, "c": 15.346, "beta": 119.94}, "sites": [["C", "4e", 0.0639, 0.2102, 0.1215], ["C", "4e", 0.0812, 0.1253, 0.2171], ["C", "4e", 0.1401, 0.1101, 0.6122], ["C", "4e", 0.173, 0.2292, 0.3024], ["C", "4e", 0.236, 0.499, 0.1983], ["C", "4e", 0.2517, 0.0792, 0.7956], ["C", "4e", 0.3193, 0.6847, 0.1963], ["C", "4e", 0.4081, 0.7182, 0.7852], ["C", "4e", 0.4141, 0.6954, 0.3765], ["H", "4e", -0.01, 0.1298, 0.0552], ["H", "4e", 0.0214, -0.0225, 0.2229], ["H", "4e", 0.128, 0.0503, 0.5386], ["H", "4e", 0.188, 0.1665, 0.3768], ["H", "4e", 0.4734, 0.5759, 0.787], ["H", "4e", 0.4845, 0.7273, 0.947], ["N", "4e", 0.3398, 0.522, 0.3828], ["I", "4e", 0.3143, 0.6828, 0.5613]], "relaxed_in": "r²SCAN+rVV10", "starting_structure": "a measured one from the Crystallography Open Database"}, "values": {"r²SCAN_gap_without_the_coupling_eV": 2.53, "r²SCAN_gap_with_the_coupling_eV": 2.49, "valence_top_at": "Γ", "conduction_bottom_at": "Γ", "valence_spin_splitting_meV": 0, "valence_spin_splitting_coefficient_α_eV_Å": 0, "conduction_spin_splitting_meV": 0, "conduction_spin_splitting_coefficient_α_eV_Å": 0}, "ground_state": {"method": "r²SCAN+rVV10", "program": "dft", "energy_above_hull_meV_per_atom": 277, "magnetic_order": "none"}, "notes_on_the_results": {"notes": ["Without the coupling, neither edge is a threefold level that lies clear of the other bands, so no split-off energy is given.", "The remaining notes are on the crystal's structure and ground state.", "Its volume ends 6% smaller than in the measured structure from which it began. The calculation leaves out thermal and zero-point expansion."]}, "run_times": {"this_property": ["r²SCAN single point, 2 runs (68 atoms): 6 s (18 k-points) and 12 s (56 k-points) on 16 vCPUs (AMD EPYC).", "r²SCAN single point with band energies, 2 runs (68 atoms, 18 k-points): 10 s (bands at 21 k-points) and 50 s (bands at 63 k-points) on 16 vCPUs.", "r²SCAN+SOC single point with band energies (68 atoms, 18 k-points, with a search for the band edges over many further k-points): 95 s on 16 vCPUs (Intel Xeon).", "Together these used 46 vCPU-minutes."]}}